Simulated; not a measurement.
{"step": "SiI2N(CH3)2* → SiIN(CH3)2* + I*", "face": "C54-TiSi₂(131)", "about": "Part of a network of reactions for the thermal atomic layer deposition of TiSi2 on itself. The slab was cut from the crystal at rev-vdW-DF2's lattice (a = 4.805, b = 8.267, c = 8.541 Å), and is 7.5 Å thick, with its lowest 50% of atoms held and Si and Ti outermost. In rev-vdW-DF2 its surface energy is 10% above that of the lowest face that was tried, (111), at chemical potentials midway between those of the film's equilibria with its two neighbouring solids. In rev-vdW-DF2's tests of this slab with Cl, CO and an adatom, a finer k-mesh than the energies' moved an energy of adsorption by up to 0.01 eV (0.8%), a wider cell (where the site was the same) by 0.008 eV (0.5%), and more held layers by 0.01 eV (0.7%), where the percentages are of those energies' mean size. By rev-vdW-DF2's static energies this ending would take up more Si even at the film's Si-poor limit, so a lone fragment here binds to a face that would probably be partly covered. The film is taken to be this form of the crystal, though it may grow in another, or be amorphous.", "method": "Plane-wave PAW DFT in our DFT code. rev-vdW-DF2 made the structures and vibrations, from starts that learned potentials proposed, and r²SCAN+rVV10, optB88-vdW and RPBE are single points on those structures. optB88-vdW is close kin to rev-vdW-DF2, so their agreement shows little, and RPBE has no dispersion, so it binds large fragments too weakly. A star marks what is adsorbed. Each fragment is alone in its cell on a clean face, where a film that grows is crowded and rough. Energies are electronic, with no zero-point energy unless they say so. The slab is Ti24Si48, with its lowest 36 atoms held, in a cell of 1.11 nm² by 25 Å, with a dipole correction. Its k-mesh is 2×2 shifted for structures and 3×3 shifted for energies, which are extrapolated from a Gaussian smearing of 0.2 eV. Each energy had a search for lower electronic states. rev-vdW-DF2's also tested for a magnet, and the other methods have spin only where it found one. Wavenumbers are with the slab held still, so by the reduced mass the stretch of a bond to one of its atoms is too low, by up to about half where that atom is much the lighter. Reactants and products are each at their lowest found, and apart, from runs that aren't among those timed here. Atoms count as bonded within 1.22 times the sum of their covalent radii plus 0.1 Å, and hollows of different stacking aren't told apart.", "search": "The learned potential PET-MAD began 18 scans and 40 guesses with the bonds half made, and refined the lowest, which it also tried at 24 other places. Another learned potential climbed from 32 copies of the lowest tops. A second search began from a low pose of SiI2N(CH3)2* that DFT had relaxed. DFT tried 4 of the lowest paths, and a lower one may exist. Moves between sites and conformers are taken to be faster than the step. One calculator jumped between all these structures, which is the likely cause of any warning on its trajectory's energy.", "known_errors": ["Against 15 barriers of small molecules on Ru, Rh, Ir and NiAl, derived from measurements (three are those of functionals that match molecular beams, one of them RPBE), the mean absolute error was 0.41 eV (46% of the mean size) in rev-vdW-DF2, 0.50 (55%) in r²SCAN+rVV10, 0.35 (39%) in optB88-vdW and 0.16 (18%) in RPBE. On average rev-vdW-DF2 put the 7 from the gas 0.56 eV (77%) too low, the 5 splittings on the surface 0.29 eV (31%) too low and the 3 recombinations 0.28 eV (22%) too high. In rev-vdW-DF2, 29 differences between them of over 0.2 eV (0.87 on average) were 58% off, and 86% had the right sign. So rev-vdW-DF2 missed our pass mark (0.2 eV and 25%, with differences under 50% off and 85% right in sign). RPBE met it. Trends between faces are barely tested. No measured case had a halogen, a precursor or a large ligand, or was on Mo or a silicide.", "A random 162 steps were searched again on PET-MAD alone, about three times as hard and from another seed. In rev-vdW-DF2 its top was over 0.1 eV lower (about 14% of a typical barrier) in 24, and that much higher in 11. Only 10 of the lower ones were converged saddles that lead to the products, and those were at most 0.5 eV lower.", "As a test of the program alone, VASP made r²SCAN+rVV10 single points on the same structures for 1099 steps of smaller fragments without spin. Its barriers differed from our DFT code's by a mean 0.004 eV (0.6% of their mean size), and by at most 0.03."], "outcome": "In DFT a rough band between a minimum of the reactants and one of the products showed no saddle above both, so the top is the highest minimum on it.", "top_above_the_reactants_eV": {"rev-vdW-DF2": 0.0, "r²SCAN+rVV10": 0.0, "optB88-vdW": 0.0, "RPBE": 0.0, "range": "0.00 eV, of values near zero (0.00 eV without RPBE)"}, "rates": {"about": "By transition-state theory, at kT/h over the highest in free energy of the top and the two sides, with no tunnelling, diffusion or count of equivalent paths. Where two fragments meet, a constant is per site, and is to be multiplied by both coverages. The adsorbate's atoms vibrate harmonically on a rigid slab, with imaginary modes and those under 50 cm⁻¹ raised to that, which understates the entropy of what is loosely bound.", "°C": [200, 300, 400], "forward": {"rev-vdW-DF2_zero_point_change_to_the_top_eV": 0.0, "rev-vdW-DF2_prefactor_over_the_top_at_300_°C_per_s": "1.0e+13", "log10_rate_constant_per_s": {"rev-vdW-DF2": [12.9, 13.0, 13.0], "r²SCAN+rVV10": [12.9, 13.0, 13.1], "optB88-vdW": [12.9, 13.0, 13.0], "RPBE": [12.9, 13.0, 13.1], "range": [0.0, 0.0, 0.1], "range_without_RPBE": [0.0, 0.0, 0.1]}}, "backward": {"rev-vdW-DF2_zero_point_change_to_the_top_eV": 0.0, "rev-vdW-DF2_prefactor_over_the_top_at_300_°C_per_s": "1.4e+13", "log10_rate_constant_per_s": {"rev-vdW-DF2": [-0.9, 1.6, 3.4], "r²SCAN+rVV10": [-3.1, -0.2, 1.8], "optB88-vdW": [-0.8, 1.7, 3.5], "RPBE": [-1.7, 0.9, 2.8], "range": [2.3, 1.9, 1.7], "range_without_RPBE": [2.3, 1.9, 1.7]}}}, "in_rev-vdW-DF2": {"apart": {"SiI2N(CH3)2*": "N to 1 Ti; Si to 2 Ti; I to 1 Ti", "SiIN(CH3)2*": "N to 1 Ti; Si to 3 Si and 2 Ti; I to 1 Ti", "I*": "I to 1 Ti"}, "along_the_path": {"before": {"eV_against_the_top_on_the_structures_mesh": 0.0, "parting_Si10–I12_Å": 2.9, "bonded": "N to 1 Ti; Si to 2 Ti; I to 1 Ti"}, "top": {"eV_against_the_top_on_the_structures_mesh": 0.0, "parting_Si10–I12_Å": 2.9, "bonded": "N to 1 Ti; Si to 2 Ti; I to 1 Ti"}, "after": {"eV_against_the_top_on_the_structures_mesh": -0.52, "parting_Si10–I12_Å": 5.34, "bonded": "N to 1 Ti; Si to 1 Si and 2 Ti; I to 1 Ti"}}, "at_the_top": {"bonds_to_the_slab_Å": {"N5–Ti(s)": [2.21], "Si10–Ti(s)": [2.58, 2.87], "I12–Ti(s)": [2.8]}, "own_bonds_Å": {"C1–N5": 1.49, "N5–C6": 1.49, "N5–Si10": 1.88, "Si10–I11": 2.55, "Si10–I12": 2.9}, "bader_charge_e": -0.7, "bader_charges_e": {"C1": 0.28, "N5": -1.4, "C6": 0.27, "Si10": 0.92, "I11": -0.45, "I12": -0.44}, "work_function_eV": {"clean": 4.38, "with_it": 4.49}, "d_band_centre_of_the_bonded_atoms_when_clean_eV": 1.04, "largest_move_of_a_slab_atom_Å": 0.11, "wavenumbers_cm-1": "28 32 41 58 60 92 109 144 166 174 192 267 297 300 346 379 455 519 875 992 1070 1081 1129 1195 1385 1412 1417 1427 1435 1446 2914 2919 2979 2984 3015 3051"}}, "notes": ["Another path has a saddle in rev-vdW-DF2, at +0.30 eV from this top."], "notes_on_the_results": {"doubts": ["SiIN(CH3)2* is 0.84 eV higher in rev-vdW-DF2 in the lowest pose found with no bond past the usual limit."]}, "run_times": ["a search for a fragment's poses with the learned potential PET-MAD (84 atoms): 668 s on 16 vCPUs (Intel Xeon).", "a search for a step's saddles with the learned potential PET-MAD, 2 runs (84 atoms): 564 to 1,030 s each on 16 vCPUs (AMD EPYC, Intel Xeon).", "rev-vdW-DF2 search for a saddle and its ends in our DFT code, with the learned potential PET-MAD choosing the steps, 2 runs (84 atoms): 580 to 1,036 s each on 16 vCPUs (AMD EPYC, Intel Xeon).", "rev-vdW-DF2 relaxation of a slab in our DFT code (72 atoms): 31 s on 16 vCPUs (AMD EPYC).", "rev-vdW-DF2 single point on a slab in our DFT code, with a search for lower electronic states, 3 runs (72 to 84 atoms): 14 to 445 s each on 16 vCPUs (AMD EPYC, Intel Xeon).", "r²SCAN+rVV10 single point on a slab in our DFT code, with a search for lower electronic states, 2 runs (72 to 84 atoms): 104 to 228 s each on 16 vCPUs (AMD EPYC, Intel Xeon).", "optB88-vdW single point on a slab in our DFT code, with a search for lower electronic states, 2 runs (72 to 84 atoms): 31 to 35 s each on 16 vCPUs (AMD EPYC).", "RPBE single point on a slab in our DFT code, with a search for lower electronic states, 2 runs (72 to 84 atoms): 25 to 40 s each on 16 vCPUs (AMD EPYC, Intel Xeon).", "searches for saddles and their ends with a learned potential, and not DFT (84 atoms): 20 s on one shared H100.", "rev-vdW-DF2 force constants of an adsorbate by finite differences in our DFT code, 2 runs (84 atoms): 522 to 743 s each on 16 vCPUs (AMD EPYC, Intel Xeon)."]}